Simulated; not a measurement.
{"formula": "Ba4Ag4Si2Te9", "space_group": "Pbam", "property": "vacancy", "of": {"defect": "Ba vacancy", "charge": 0}, "method": {"name": "r²SCAN+rVV10 supercell, relaxed in a fixed cell", "program": "dft", "known_error": "In 25 pure metals the vacancy's energy was 0.3 eV from the measured one on average and up to 1.1 eV off, and five vacancies other than O's in compounds with a gap were 0.2 to 1.1 eV too low; no alloy or metallic compound was checked, and of magnetic compounds only two oxides, whose O vacancies were 0.3 and 0.9 eV too high."}, "notes": ["It is in a supercell of 76 atoms that repeats every 13.4 Å.", "In the compound the chemical potential of Ba is at most its element's, and wherever it is lower, the vacancy costs less by as much.", "This functional tends to spread holes that may really be localised, with a distortion and a deep level, and no starting structure was made to localise a single one.", "Only the neutral defect was calculated, though in a crystal with a gap a charged one may cost less.", "The values leave out spin–orbit coupling.", "The remaining notes are on the crystal's structure and ground state.", "r²SCAN+rVV10 puts Cu's and Ag's filled d levels too high, so such a compound's gap is typically 0.6 to 1.1 eV too narrow, and can close."], "caution": "Some of these results are doubtful; see the notes after them.", "structure": {"cell": {"a": 8.658, "b": 13.598, "c": 10.249}, "sites": [["Ag", "4e", 0, 0, 0.1386], ["Ag", "4g", 0.2333, 0.1212, 0], ["Ba", "8i", 0.1186, 0.3246, 0.2407], ["Si", "4h", 0.078, 0.07, 0.5], ["Te", "2c", 0, 0.5, 0], ["Te", "4g", 0.0835, 0.8129, 0], ["Te", "4h", 0.0979, 0.785, 0.5], ["Te", "8i", 0.2448, 0.0632, 0.298]], "relaxed_in": "r²SCAN+rVV10", "starting_structure": "a calculated one from the Open Quantum Materials Database"}, "values": {"formation_energy_with_its_atom_put_in_its_element_eV": 5.08, "the_same_with_no_atom_moved_eV": 5.33, "element_as": "bcc Ba (space group Im-3m)", "change_of_net_moment_muB": 0.0}, "ground_state": {"method": "r²SCAN+rVV10", "program": "dft", "energy_above_hull_meV_per_atom": 0, "magnetic_order": "none"}, "notes_on_the_results": {"notes": ["Relaxing moves the nearest atoms: 8 Te by between 0.20 Å inwards and 0.14 Å outwards; 1 Ag by 1.43 Å inwards.", "The crystal's gap in r²SCAN+rVV10 is 0.62 eV, and the vacancy leaves 2.0 holes in the valence band or near it. Electrons or holes crowd the band of so small a cell, and an estimate of that, 0.72 eV, has been taken off the energy. Even so, the vacancy's energy can lie 0.5 eV from a lone one's.", "A learned potential (PET-OMat) gave DFT its first guess, and found no other low minimum by pushing the atoms around this vacancy. Four further starting structures for DFT had a new bond between two of the vacancy's anions. Those gave no clearly lower form. Also relaxed: the same site from the undistorted crystal, 0.02 eV higher (its largest move is Ag's 0.39 Å)."]}, "run_times": {"this_property": ["The learned potential PET-OMat, relaxations of a supercell with a vacancy (75 atoms, 1 defect position): 52 s on 16 vCPUs (Intel Xeon).", "r²SCAN+rVV10 relaxation in a fixed cell, 7 runs (4 k-points): from 41 s (76 atoms, 5 steps) to 88 s (75 atoms, 9 steps) on 16 vCPUs (AMD EPYC), summing to 8.2 min.", "r²SCAN+rVV10 single point, 16 runs: from 24 s (75 atoms, 4 k-points) to 2.2 min (75 atoms, 3×3×3 k-mesh) on 16 vCPUs, summing to 18 min.", "r²SCAN+rVV10 single point (38 atoms, 8 k-points): 25 s on 4 vCPUs (AMD EPYC).", "Together these used 7.1 vCPU-hours.", "Its runs, timed or not, include those on the perfect crystal, but not any shared ones behind its element's energy."]}}